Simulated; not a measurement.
{"formula": "CuMg2GaSe4", "space_group": "I-42m", "property": "second-order optical susceptibility", "method": {"name": "r²SCAN perturbation theory to third order, for the electrons at low frequency with the ions held", "program": "The DFT code, with our own scripts for the figures over directions", "known_error": "In our tests on CdTe, ZnGeP₂, GaAs and ZnO, whose gaps in r²SCAN are under 1.5 eV, the largest entries were 1.2, 1.2, 1.35 and 3.2 times those measured with infrared light (ZnO's by Zu et al., arXiv:2304.14532), and a smaller entry was far rougher."}, "notes": ["The response has local fields but no excitons, and keeps r²SCAN's own gap, which is about 1.4 eV on its k-mesh, though a mesh can miss the band edges.", "d is half of χ⁽²⁾, in Voigt's notation with x, y and z along a, b and c. Symmetry, and Kleinman's at low frequency, gives the entries that aren't listed, and all change sign in the inverted crystal.", "A powder's d is Kurtz and Perry's root mean square over orientations, which ignores phase matching. The largest d is a size, without its sign.", "Copper's filled 3d levels lie too high in r²SCAN, which often makes the gap far too narrow, so the electrons' response may be several times too large.", "A direction in square brackets is a lattice vector's.", "The remaining notes are on the crystal's structure and ground state.", "r²SCAN puts Cu's and Ag's filled d levels too high, so such a compound's gap is typically 0.6 to 1.1 eV too narrow, and can close."], "values": {"powder_d_pm_per_V": 3.75, "largest_d_with_pump_and_harmonic_polarised_alike_pm_per_V": 5.13, "light_polarised_for_that_d": "along [221]", "d_pm_per_V": {"d14": -4.44}, "refractive_indices_for_light_polarised": {"across c": 2.513, "along c": 2.405}, "miller_ratio_pm_per_V": 0.028}, "structure": {"cell": {"a": 5.779, "c": 11.509}, "sites": [["Cu", "2a", 0, 0, 0], ["Mg", "4d", 0, 0.5, 0.25], ["Ga", "2b", 0, 0, 0.5], ["Se", "8i", 0.2481, 0.2481, 0.3837]], "relaxed_in": "r²SCAN", "starting_structure": "a calculated one, made by putting other elements into a structure from the Materials Project or the Crystallography Open Database and relaxing it with the learned potential PET-OMat"}, "ground_state": {"method": "r²SCAN", "program": "dft", "energy_above_hull_meV_per_atom": 30, "magnetic_order": "none"}, "notes_on_the_results": {"notes": ["Miller's ratio is the powder's d over the cube of the mean linear susceptibility. The run bounds its own numerical error at 0.03 pm/V in an entry of d."]}, "run_times": {"this_property": ["r²SCAN DFPT Raman tensors and χ⁽²⁾ with their ground state (8 atoms, 4×4×4 k-mesh, 9×9×9 k-mesh for the density and further k-points of its own for the field's response): 4.0 min on 16 vCPUs (AMD EPYC)."]}}